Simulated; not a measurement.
{"formula": "Y3O4Br", "space_group": "Cmcm", "property": "Bader charges", "method": {"name": "r²SCAN, with Bader's analysis of the density", "program": "our DFT code", "known_error": "In our tests on over 100 crystals, our DFT code's and VASP's mean charges of an element differed by 0.01 e in the median, and by about 0.3 e at most, in perchlorates, where our DFT code's match a calculation with all the electrons."}, "notes": ["A Bader charge is not an oxidation state: in a salt it's usually smaller, and in an alloy it also counts how the atoms share the space.", "Our own script averages the atoms' charges, and gives any maximum of the density on a bond between two like atoms of a non-metal or metalloid to those atoms.", "The remaining notes are on the crystal's structure and ground state.", "The gap in r²SCAN is typically 20 to 30% too narrow, by our tests."], "structure": {"cell": {"a": 4.064, "b": 11.721, "c": 11.616}, "sites": [["Y", "4c", 0, 0.3819, 0.25], ["Y", "8f", 0, 0.3141, 0.603], ["O", "4c", 0, 0.5666, 0.25], ["O", "4c", 0, 0.809, 0.25], ["O", "8f", 0, 0.27, 0.0896], ["Br", "4a", 0, 0, 0]], "relaxed_in": "r²SCAN", "starting_structure": "a calculated one from the Materials Project"}, "values": {"mean_charges_e": {"Y": 2.2, "O": -1.45, "Br": -0.82}, "mean_basin_volumes_Å3": {"Y": 13.4, "O": 15.8, "Br": 34.9}}, "ground_state": {"method": "r²SCAN", "program": "our DFT code", "energy_above_hull_meV_per_atom": 0, "magnetic_order": "none"}, "run_times": {"this_property": ["Our DFT code, r²SCAN single point with Bader charges (16 atoms, 180 k-points): 24 s on 4 vCPUs (AMD EPYC)."]}}